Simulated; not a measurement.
{"formula": "CdIn4P4Se", "space_group": "R3m", "property": "point defect", "of": {"defect": "O on P's site", "site": ["P", "3a", 0, 0, 0.0484]}, "method": {"name": "HSE06 supercell at one k-point, with the atoms held where r²SCAN+rVV10 left them after a search in PBEsol, and corrected for its size", "program": "VASP 6.6.1, with our DFT code for the band gap and the permittivities, and pydefect 0.10.1 for the correction"}, "notes": ["Charges from +1 to −1 were calculated, in a supercell of 70 atoms whose images lie 11.1 Å apart. There, at one mean-value k-point, away from Γ, VASP relaxed 13 defect structures with PBEsol, and then, with r²SCAN+rVV10, the best at each charge that the defect held. A relaxation stops, often at its first step in the second functional, once it is predicted to gain under 4 meV more in the first or 8 meV in the second, and that gain is counted. One that runs out of steps may have up to 50 meV left. The size correction (after Kumagai and Oba) uses a static permittivity of 12.1 to 12.2 by axis. Of three sites it is on the one that is lowest at a charge of +1, by 0.19 and 0.27 eV in PBEsol. Its other charges were started only there, and on another site its levels may differ. Of the four sites that P has, only three were calculated.", "Only the nearest neighbours are listed, so longer bonds may be left out.", "A shallow level's depth isn't the hybrid's own, since the model takes its mass and permittivity from the study in r²SCAN."], "caution": "The crystal's structure or ground state is in some doubt; see the notes after the results.", "values": {"host_band_gap_eV": 1.25, "stable_charges": [1, 0], "transition_levels": [{"charges": "+1/0", "above_valence_band_eV": 1.25, "below_conduction_band_eV": 0.0, "kind": "shallow donor"}]}, "structure": {"cell": {"a": 4.178, "c": 51.618}, "sites": [["Cd", "3a", 0, 0, 0], ["In", "3a", 0, 0, 0.1957], ["In", "3a", 0, 0, 0.3977], ["In", "3a", 0, 0, 0.5945], ["In", "3a", 0, 0, 0.7967], ["P", "3a", 0, 0, 0.0484], ["P", "3a", 0, 0, 0.2455], ["P", "3a", 0, 0, 0.4475], ["P", "3a", 0, 0, 0.8464], ["Se", "3a", 0, 0, 0.645]], "relaxed_in": "r²SCAN+rVV10", "starting_structure": "a calculated one, made by putting other elements into a structure from the Materials Project or the Crystallography Open Database and relaxing it with the learned potential PET-OMat"}, "ground_state": {"method": "r²SCAN+rVV10", "program": "our DFT code", "energy_above_hull_meV_per_atom": 11, "magnetic_order": "none"}, "notes_on_the_results": {"notes": ["VASP then ran HSE06 on three of the defect's structures and on the perfect cell, with the atoms held. Those are the states that were stable in r²SCAN or might become so, and the hybrid hasn't tested any other charge. The valence-band top is the perfect cell's highest level, moved by r²SCAN's step from its k-point to the true top, and the gap of 1.2 eV is HSE06's by our DFT code.", "As the Fermi level rises through the gap, the defect's charge goes from +1 to 0. (+1/0) is shallow: no deeper state of its electron was found, and a hydrogen-like model with a calculated band mass of 0.098 free-electron masses binds it by under 0.01 eV. No negative state was found to be stable in the gap (though the crossing (+1/−1) lies only 0.18 eV inside the conduction band).", "Counting from the valence-band top, the study from r²SCAN+rVV10's energies, in the same gap, has (+1/0) at 1.16 eV.", "At a charge of +1, it has 3 In at 2.32 Å and 1 Cd at 2.33 Å, where P had 1 Cd at 2.50 Å and 3 In at 2.55 Å.", "At a charge of −1 the extra electrons spread widely from each of the search's usual starting structures that settled in PBEsol, whose conduction band lies too low. So four distorted starting structures were relaxed again at a k-point where that band lies 0.33 eV higher. The lowest structure that kept those electrons localised was relaxed in r²SCAN+rVV10 at the usual k-point, and kept them there too.", "The remaining notes are on the crystal's structure and ground state.", "At its size, the gap in r²SCAN+rVV10 is typically 20 to 40% too narrow, by our tests, and can be under half the real one."], "on_the_method": {"known_error": "Twenty donors' levels were 0.13 eV from measured ones on average, but the eight deeper than 0.1 eV were 0.3 off and the worst 1.2."}}, "run_times": {"this_property": ["Our DFT code, r²SCAN single point, 2 runs (10 atoms): 10 s (49 k-points) and 15 s (196 k-points) on 4 vCPUs.", "Our DFT code, r²SCAN single point with band energies, 2 runs (10 atoms, 121 k-points): 14 s (bands at 3 k-points) and 24 s (bands at 72 k-points) on 4 vCPUs (AMD EPYC).", "Our DFT code, HSE06 single point with band energies (10 atoms, 100 k-points, bands at 1 k-point): 2.1 min on 16 vCPUs (AMD EPYC).", "Our DFT code, r²SCAN single point with band energies (10 atoms, 100 k-points, bands at 4 k-points): 13 s on 4 vCPUs (AMD EPYC).", "Our DFT code, r²SCAN DFPT Γ-point phonons, permittivity and Born charges with their ground state (10 atoms, 121 k-points, 484-point k-mesh for the density and further k-points of its own for the field's response): 2.1 min on 16 vCPUs (AMD EPYC).", "pydefect, finite-size charge corrections, 18 runs: 2 to 4 s each on 4 vCPUs (AMD EPYC), summing to 56 s.", "Its runs, timed or not, include those on the perfect crystal, and the semilocal search for the defect's structures."]}}